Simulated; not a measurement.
{"conductor": "Cu (fcc)", "boundary": "Σ35 (513)[11-2] symmetric tilt boundary", "disorientation_deg": 34.0, "series": ["The resistance of grain boundaries in Cu (fcc): symmetric tilt about [11-2]", "The resistance of the Σ35 (513)[11-2] symmetric tilt boundary in cubic conductors"], "method": "Landauer transmission at zero bias between two semi-infinite perfect crystals, from plane-wave PAW DFT in our DFT code, in r²SCAN, PBEsol and LAK (the meta-GGA of Lebeda, Aschebrock and Kümmel), all on one structure. The junction's potential comes from a slab of 80 atoms, with about 15 Å or more of each crystal, k-points that span 38 Å or more, a Gaussian smearing of 0.1 eV and no search for lower electronic states. The program then solved that slab again with Fermi–Dirac occupations at 300 K, on k-points that it chose for an error of 1% in the resistance (394 inequivalent ones in r²SCAN, where the table of runs counts the first run's). Each crystal's potential comes from a bulk run of its own. The plane waves fade out smoothly around 450 eV in r²SCAN, 360 eV in PBEsol and 570 eV in LAK. The conductance per area, G, is averaged over the electrons' energies at 300 K, with the atoms at rest, and is summed over 2,179 inequivalent k-points in r²SCAN, which the program refined. With G₁ and G₂ the perfect crystals' ballistic conductances, the specific resistance is 1/G − (1/G₁ + 1/G₂)/2, a formula that takes the arriving electrons' directions to be randomised. 1 fΩ m² is 10⁻¹⁵ Ω m².", "structure_found_by": "The clean boundary is flat, ordered and at 0 K. 1,346 trials on interatomic potentials, ranked by the learned potential PET-MAD, proposed its forms. r²SCAN relaxed the best in a periodic bicrystal, whose boundaries are about 12 Å apart, and this is the lowest that ended soundly, or the simplest that ties with it. It was then set between two perfect crystals at r²SCAN's lattice, which were held at the offset of that bicrystal's grains, and r²SCAN relaxed the 18 Å between them again, in a slab with about 7 Å or more of each.", "tests": "On 15 ordered grain boundaries in 11 conductors, 25 Å of each crystal in the slab changed the resistance by at most 0.5%. Relaxing a region about 10 Å thicker around each of those boundaries changed its resistance by at most 2%. As a second code, SIESTA with TBtrans repeated 200 of our smaller ordered boundaries in PBEsol, on the same structures and by the same formula. Of those, 95 had a guest, and 183 were drawn at random. It gave no result on 2 more. Our DFT code's whole resistance differed from SIESTA's by a median 1.3%, and by at most 20%.", "lab_check": "This method missed its lab check. As a share of what measured polycrystals show for each boundary crossed, which is itself uncertain by up to twofold, the median resistance of clean coincidence boundaries was about 90% in Al, 20% in Cu and 20% in Ni. Against less certain measurements it was about 50% in Au and 80% in Mo. Aluminium's coherent twin resisted 9 times as much as in its one measurement, in each of two programs. Earlier studies by this method missed too, as real boundaries in bulk metals resisted more than the calculated ones.", "results": {"r²SCAN": {"specific_resistance_fOhm_m2": 0.105, "conductance_per_fOhm_m2": 1.03, "perfect_crystal's_ballistic_conductance_per_fOhm_m2": 1.15, "percent_of_channels_reflected": 10.8, "program's_estimate_of_the_k_sum's_error_in_the_conductance_percent": 0.4}, "PBEsol": {"specific_resistance_fOhm_m2": 0.104, "conductance_per_fOhm_m2": 1.032, "perfect_crystal's_ballistic_conductance_per_fOhm_m2": 1.16, "percent_of_channels_reflected": 10.8, "program's_estimate_of_the_k_sum's_error_in_the_conductance_percent": 0.4}, "LAK": {"specific_resistance_fOhm_m2": 0.108, "conductance_per_fOhm_m2": 1.024, "perfect_crystal's_ballistic_conductance_per_fOhm_m2": 1.15, "percent_of_channels_reflected": 11.1, "program's_estimate_of_the_k_sum's_error_in_the_conductance_percent": 0.3}}, "range_across_methods_as_percent_of_their_mean": 3.6, "resistivity_that_one_such_boundary_across_a_line_every_10_nm_would_add_uOhm_cm": {"r²SCAN": 1.05, "PBEsol": 1.04, "LAK": 1.08}, "the_boundary": {"about": "In r²SCAN, for the clean boundary in the periodic bicrystal. A bond joins atoms within 3.05 Å. An atom is disturbed if its neighbours lie, as a root mean square, over a tenth of the shortest bond from their places in either grain.", "lattice_constants_A": [3.576, 3.576, 3.576], "energy_J_m2": 0.798, "excess_volume_A3_per_A2": 0.25, "repeat's_area_A2": 18.9, "the_boundary's_plane_is": "a mirror", "disturbed_atoms_per_nm2": 31.7, "net_bonds_missing_per_nm2": 5.3, "shortest_distances_A": {"bicrystal": {"Cu–Cu": 2.34}, "bulk": {"Cu–Cu": 2.53}}}, "its_electrons": {"method": "r²SCAN", "percent_reflected_at_0.15_eV_below_the_Fermi_level_at_it_and_0.15_eV_above": [9.5, 11, 12], "least_and_most_Bader_charge_e": {"between_the_crystals": {"Cu": [-0.06, 0.07]}, "in_the_lower_crystal": {"Cu": 0.0}}}, "structure": {"repeat_in_the_plane_A": [[4.3793, 0.0, 0.0], [-0.7299, 4.318, 0.0]], "lower_crystal": {"fills_the_heights_below_A": 3.148, "vectors_A": [[0.7299, -4.318, 0.0], [4.3793, 0.0, 0.0], [2.1896, -1.1103, 0.6044]], "atoms_A": [["Cu", 2.92, 2.714, 5.868]]}, "atoms_between_A": [["Cu", 3.648, 2.837, 3.448], ["Cu", 1.461, 1.726, 4.051], ["Cu", 3.648, 0.616, 4.666], ["Cu", 0.73, 3.821, 5.256], ["Cu", 2.915, 2.71, 5.878], ["Cu", 0.735, 1.6, 6.462], ["Cu", 2.913, 0.488, 7.095], ["Cu", 0.009, 3.696, 7.656], ["Cu", 2.178, 2.585, 8.318], ["Cu", 0.02, 1.471, 8.848], ["Cu", 2.164, 0.365, 9.555], ["Cu", 3.686, 3.552, 10.024], ["Cu", 1.451, 2.494, 10.848], ["Cu", 3.716, 1.303, 11.171], ["Cu", 1.615, 0.368, 12.341], ["Cu", 3.156, 3.42, 12.341], ["Cu", 3.716, 1.303, 13.511], ["Cu", 1.451, 2.494, 13.834], ["Cu", 3.686, 3.552, 14.658], ["Cu", 2.164, 0.365, 15.127], ["Cu", 0.02, 1.471, 15.834], ["Cu", 2.178, 2.585, 16.364], ["Cu", 0.009, 3.696, 17.026], ["Cu", 2.913, 0.488, 17.587], ["Cu", 0.735, 1.6, 18.22], ["Cu", 2.915, 2.71, 18.804], ["Cu", 0.73, 3.821, 19.426], ["Cu", 3.648, 0.616, 20.016], ["Cu", 1.461, 1.726, 20.63], ["Cu", 3.648, 2.837, 21.234]], "upper_crystal": {"fills_the_heights_above_A": 21.533, "vectors_A": [[-0.7299, 4.318, 0.0], [-4.3793, 0.0, 0.0], [-2.1896, 1.1103, 0.6044]], "atoms_A": [["Cu", 0.73, 1.604, 18.209]]}}, "run_times": ["r²SCAN relaxation between two leads, in our DFT code (54 atoms): 14 s on one H200.", "r²SCAN transmission in our DFT code (80 atoms): 164 s on one H200.", "PBEsol transmission in our DFT code (80 atoms): 124 s on one H200.", "LAK transmission in our DFT code (80 atoms): 197 s on one H200."]}